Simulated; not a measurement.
{"material": "amorphous Sn₇₉W₁₃Ga₈ oxide", "family": "amorphous oxide semiconductors", "design": {"base": "Sn", "second": "W", "second_percent": 13, "third": "Ga", "third_percent": 8, "fourth": null, "fourth_percent": 0}, "nominal_atomic_percent": {"Ga": 2.59, "O": 67.64, "Sn": 25.57, "W": 4.21}, "method": "The learned potential PET-MAD-S 1.6 cooled 6 melts of about 100 atoms (starting temperature 3200 to 3700 K) at 70 to 81 K/ps, with its pressure corrected to DFT's, to 45% of their starting temperature, and then to 300 K in a few ps. r²SCAN+rVV10 then relaxed each glass's atoms and volume at 0 K. Springs kept the hot anions from pairing. So fast a quench leaves more disorder than a real glass has, and the composition may really crystallise or unmix. VASP then calculated the cells in r²SCAN+rVV10 at one k-point, without spin. A cell counts as relaxed if no force is over 0.15 eV/Å. A learned potential proposes how the ions follow a strain or a field, and directions in which it slides are pinned. That can leave one cell's modulus a fifth too high. The moduli are Voigt's averages, an upper bound. Neighbours are counted within 1.32 times the cation's usual distance to its three nearest anions, and their means are over the cations. The mean bond length averages each kind of bond's median. The formation energy is from the elements' crystals and molecules, whose runs had their own cutoff and k-meshes, with no correction. The electrons' responses are plain r²SCAN's. ε∞ is from our DFT code, by perturbation theory on a 3×3×3 mesh, with the cells as VASP had relaxed them. The ions' part of κ is VASP's, with Born charges from a finite field at one k-point. The spectrum is VASP's, of independent electrons on a 3×3×3 mesh, with the empty bands raised by HSE06's shift. Tauc's line is fitted where α is 30,000 to 200,000 per cm, and no gap is given where it ends well below the cells' lowest transitions. The index is at 633 nm, from our DFT code's ε∞, with that spectrum's dispersion.", "check_against_measurements": {"summary": "Against measurements on dense films and bulk glasses of oxides and oxynitrides, this method's mean error, and its root-mean-square error in a change, were: density 1% low and 5% (45 cases); Young's modulus 18% low and 21% (29 cases); index 1% high and 3% (34 cases); dielectric constant κ 3% low and 37% (76 cases); Tauc gap 13% low and 23% (31 cases, and 1 with no value). Over amorphous materials of all sorts, they were 1% high and 2% for 50 bond lengths, and 1% high and 13% for 53 coordination numbers. No formation energy or thermal conductivity was compared. Those cases had ε∞ from VASP's finite field at one k-point, so the index and κ with our DFT code's ε∞ haven't been compared with measurements.", "properties": {"density": {"bar": "met", "least_change_taken_as_resolved": "12%"}, "Young's modulus": {"bar": "missed, with an error in a change of 21% (23% among films), against a bar of 11% and 64% for predicting no change", "least_change_taken_as_resolved": "26%"}, "refractive index": {"bar": "missed, with an error in a change of 4.1% among films, against a bar of 3.5% and 19% for predicting no change", "least_change_taken_as_resolved": "7%"}, "dielectric constant κ": {"bar": "missed, with an error in a change of 37% (45% among films), against a bar of 15% and 90% for predicting no change", "least_change_taken_as_resolved": "57%"}, "mean bond length": {"bar": "missed, with an error in a change of 2.7% among films, against a bar of 2% and 22% for predicting no change", "least_change_taken_as_resolved": "4%"}, "mean coordination number": {"bar": "missed, with an error in a change of 13% (15% among films), against a bar of 10% and 69% for predicting no change", "least_change_taken_as_resolved": "17%"}}}, "density_g_per_cm3": {"mean": 6.4, "standard_error": 0.036, "cells": 6}, "youngs_modulus_gpa": {"mean": 105.478, "standard_error": 3.326, "cells": 6}, "refractive_index": {"mean": 2.076, "standard_error": 0.001, "cells": 4}, "static_dielectric_constant": {"mean": 13.518, "standard_error": 0.403, "cells": 4}, "tauc_gap_ev": {"mean": 3.068, "standard_error": 0.053, "cells": 4}, "mean_coordination": {"mean": 5.644, "standard_error": 0.032, "cells": 6}, "mean_bond_length_angstrom": {"mean": 2.028, "standard_error": 0.003, "cells": 6}, "formation_energy_ev_per_atom": {"mean": -1.816, "standard_error": 0.006, "cells": 6}, "reuss_lower_bound_on_youngs_modulus_gpa": 89.051, "neighbours": {"Ga": {"O": {"number": 4.812, "median_distance_angstrom": 1.918}}, "O": {"Ga": {"number": 0.19, "median_distance_angstrom": 1.918}, "Sn": {"number": 2.19, "median_distance_angstrom": 2.065}, "W": {"number": 0.323, "median_distance_angstrom": 1.845}}, "Sn": {"O": {"number": 5.797, "median_distance_angstrom": 2.065}}, "W": {"O": {"number": 5.24, "median_distance_angstrom": 1.845}}}, "spectrum": {"note": "Near and below the gap it includes the defect states that so fast a quench leaves.", "photon_energy_ev": [2.1, 2.6, 3.1, 3.6, 4.1, 4.6, 5.1, 5.6, 6.1], "epsilon_2": [0.0, 0.0, 0.066, 0.303, 0.613, 1.122, 1.653, 2.31, 2.843]}, "notes_on_the_results": {"remarks": ["HSE06's highest filled and lowest empty levels at Γ, which may be a defect's, lie 2.90, 2.80, 2.77, 2.69 eV apart in the cells. It puts the six levels on each side of the gap 1.11 eV further apart, on average, than r²SCAN does.", "Tauc's line is fitted to the cells' mean r²SCAN spectrum of independent electrons, raised by that much, where α is 30,000 to 200,000 cm⁻¹. α first reaches 10,000 cm⁻¹ at 3.30 eV and 100,000 cm⁻¹ at 4.55 eV.", "The cells' own indices are 2.077, 2.071, 2.078, 2.077, and those cells' mean density is 6.395 g/cm³."]}, "run_times": ["r²SCAN response to a field in our DFT code, 4 runs (99 to 101 atoms): 32 to 42 s each on one H100."]}